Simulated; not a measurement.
{"material": "Im-3m Cs(100) on C2/m Nb₆C₅(021)", "family": "joints between two conductors", "design": {"substrate": "Nb6C5", "film": "Cs", "fit": 1}, "method": "One abrupt interface between two stoichiometric slabs in vacuum, at 0 K, with the film strained to the substrate. Indices are on the axes of each space group's standard setting. Each crystal was relaxed beforehand in r²SCAN+rVV10 in VASP. The learned potential PET-MAD ranked its faces and endings, and with D3 chose the arrangement, and but for magnetic metals and some other magnets set the film's thinning and inner displacements and each slab's far face, which DFT holds as they are. r²SCAN+rVV10 in our DFT code (PAW, 480 eV, dipole correction) relaxed up to 6 Å on each side of the interface, and the same atoms of each slab alone, for up to three pairs of endings. The values are those of the pair with the highest work of separation less the cost of its two cuts, which is the potential's less what the bare slabs gain in DFT.", "check_against_measurements": {"summary": "The works were compared with published values for 30 pairs. The 6 pairs of solid elements, whose values rest on estimated surface energies, were 0.27 J/m² off (root mean square), but the 24 of a metal on a carbide, nitride or boride, mostly measured as liquid drops and then raised by 28% (the median by which the solid metals' calculated surface energies exceed their liquids' measured surface tensions), were 1.3 J/m² too high on average, and their differences hardly beat predicting none (1.15 against 1.26 J/m²). The work functions of 41 faces, nearly all of elements, were 0.31 eV off, and 0.11 eV too low on average. Works between other compounds, and the distance, are unchecked. About a fifth of the library was added after this comparison: most of its magnets, ordered alloys and semimetals, every crystal of over 24 atoms, and those with Pr, Nd or a noble gas.", "properties": {"work of separation": {"bar": "missed, with an error in a change of 1.18 J/m², against a bar of 0.45 and 1.44 for predicting no change", "least_change_taken_as_resolved": "1.45 J/m²"}, "contact potential": {"bar": "missed, with an error in a change of 0.41 eV, against a bar of 0.30 and 0.82 for predicting no change", "least_change_taken_as_resolved": "0.45 eV"}}}, "warnings": ["Nothing tests how far the two crystals would react in time, or whether this interface could be grown. Other faces, endings or oxygen contents can give very different values."], "caution": "Some of these results are doubtful; see the notes after them.", "substrate": {"formula": "Nb6C5", "space_group": "C2/m", "lattice_lengths_A": [5.478, 9.474, 5.469], "face": "(021)", "cells_in_the_ending": 1, "outer_planes_before_relaxing": "NbC, NbC at 0.7 Å, Nb at 1.0 Å, C at 1.4 Å", "on_the_relaxed_bare_face": "each element's outermost atom lies at a depth of 0.0 Å for Nb and 0.1 Å for C", "bare_work_function_eV": 3.43}, "film": {"formula": "Cs", "space_group": "Im-3m", "lattice_lengths_A": [6.161, 6.161, 6.161], "face": "(100)", "cells_in_the_ending": 1, "outer_planes_before_relaxing": "Cs, Cs at 3.1 Å", "note": "The lattice lengths are the unstrained crystal's, and the bare levels the strained film's.", "bare_work_function_eV": 2.05}, "fit": "4 cells of Cs(100) on 4 of Nb₆C₅(021), with [010] along [31-2], in 153.3 Å² and 192 atoms; the film is strained by +2.4% and −1.4% in the plane and −0.5% along its normal", "values": {"work_of_separation_J_per_m2": 1.0, "shortest_distance_across_A": 3.19, "contact_potential_eV": -1.38}, "standard_errors": {}, "definitions": {"work_of_separation_J_per_m2": "The energy to part the interface into two relaxed slabs, with the film still strained.", "shortest_distance_across_A": "The shortest distance between an atom of the substrate and one of the film.", "contact_potential_eV": "The film's work function less the substrate's, on the bare faces that join."}, "search": ["the learned potential PET-MAD, with D3's dispersion, relaxed 30 placings of 3 pairs of endings, and has a work of separation of 0.92 J/m² for this one", "Nb₆C₅ ends, before relaxing and in one cell of its face, in NbC, NbC at 0.7 Å, Nb at 1.0 Å, C at 1.4 Å"], "other_endings": ["in the same DFT with Nb₆C₅ ending in NbC, NbC at 1.0 Å, NbC at 1.6 Å, Nb at 2.0 Å, which ranks 0.21 J/m² behind: contact potential −1.89 eV and work of separation 1.06 J/m², with a bare work function of 3.94 eV for Nb₆C₅ and Cs–C nearest across (its joined cell's furthest atom, of Cs, moved 3.62 Å; less sure, for a rearranged joined cell)", "in the same DFT with Nb₆C₅ ending in NbC, Nb at 0.5 Å, C at 0.8 Å, NbC at 1.3 Å, which ranks 0.26 J/m² behind: contact potential −1.38 eV and work of separation 1.01 J/m², with a bare work function of 3.42 eV for Nb₆C₅ and Cs–C nearest across (its joined cell's furthest atom, of Cs, moved 3.20 Å; less sure, for a rearranged joined cell)"], "bonding": "shortest distance across 3.19 Å (Cs–C, the film's atom first); contacts within 1.17 times their covalent radii and 0.7 Å of both atoms' shortest: Cs–C 10.4 per nm² at 3.19–3.69 Å, Cs–Nb 10.4 per nm² at 3.47–4.00 Å", "structure": {"cell_A": [[10.059, 6.997, 0.0], [-11.853, 6.997, 0.0], [0.0, 0.0, 38.4]], "symbols": "Nb C Nb C Nb C Nb C Nb C Nb Nb C Nb C Nb C Nb C Nb C Nb Nb C Nb C Nb C Nb C Nb C Nb Nb C Nb C Nb C Nb C Nb C Nb Nb C Nb C Nb C Nb C Nb C Nb Nb C Nb C Nb C Nb C Nb C Nb Nb C Nb C Nb C Nb C Nb C Nb Nb C Nb C Nb C Nb C Nb C Nb Nb C Nb C Nb C Nb C Nb C Nb Nb C Nb C Nb C Nb C Nb C Nb Nb C Nb C Nb C Nb C Nb C Nb Nb C Nb C Nb C Nb C Nb C Nb Nb C Nb C Nb C Nb C Nb C Nb Nb C Nb C Nb C Nb C Nb C Nb Nb C Nb C Nb C Nb C Nb C Nb Nb C Nb C Nb C Nb C Nb C Nb Cs Cs Cs Cs Cs Cs Cs Cs Cs Cs Cs Cs Cs Cs Cs Cs", "substrate_atoms": 176, "positions_from_the_learned_potential_A": [[5.67, 5.59, 7.65], [-5.34, 10.77, 7.84], [-4.52, 8.8, 8.24], [7.3, 6.65, 8.25], [-3.62, 11.66, 8.77], [-2.75, 9.62, 8.88], [-1.95, 7.56, 9.28], [-1.78, 12.58, 9.46], [-6.52, 10.5, 9.74], [-5.48, 8.56, 10.07], [6.34, 6.59, 10.39], [-3.6, 9.46, 11.05], [-2.74, 7.49, 11.23], [-2.64, 12.5, 11.56], [-1.81, 10.45, 11.82], [-6.34, 8.47, 12.03], [5.47, 6.41, 12.42], [-5.51, 11.35, 12.78], [-4.56, 9.37, 13.0], [-3.75, 7.31, 13.23], [-3.64, 12.34, 13.58], [-2.77, 10.4, 13.81], [-1.76, 13.22, 14.5], [5.48, 4.28, 14.73], [-5.37, 9.31, 15.07], [-4.56, 7.25, 15.3], [7.36, 5.27, 15.54], [-3.62, 10.2, 15.89], [-2.77, 8.14, 16.28], [-2.72, 13.16, 16.5], [-1.88, 11.12, 16.74], [-6.37, 9.13, 17.08], [-5.51, 7.15, 17.26], [-4.51, 10.03, 17.91], [-3.63, 8.06, 18.25], [8.38, 6.12, 18.58], [-2.74, 11.03, 18.85], [-1.67, 9.07, 19.04], [-6.34, 7.0, 19.45], [5.5, 4.98, 19.51], [-5.44, 9.97, 20.09], [-4.56, 7.81, 20.07], [7.22, 5.84, 20.6], [-3.76, 10.98, 20.63], [0.2, 5.59, 7.65], [1.03, 3.77, 7.84], [1.86, 1.8, 8.24], [1.82, 6.65, 8.25], [2.76, 4.66, 8.77], [3.63, 2.63, 8.88], [-7.43, 7.56, 9.28], [4.6, 5.59, 9.46], [-0.14, 3.51, 9.74], [0.89, 1.56, 10.07], [0.86, 6.59, 10.39], [2.77, 2.46, 11.05], [-8.21, 7.49, 11.23], [3.73, 5.5, 11.56], [4.56, 3.46, 11.82], [0.04, 1.48, 12.03], [-0.01, 6.41, 12.42], [0.86, 4.35, 12.78], [1.82, 2.37, 13.0], [-9.23, 7.31, 13.23], [2.74, 5.34, 13.58], [3.6, 3.4, 13.81], [4.61, 6.22, 14.5], [-0.0, 4.28, 14.73], [1.01, 2.31, 15.07], [-10.03, 7.25, 15.3], [1.88, 5.27, 15.54], [2.75, 3.21, 15.89], [-8.25, 8.14, 16.28], [3.65, 6.16, 16.5], [4.49, 4.12, 16.74], [0.0, 2.13, 17.08], [-10.99, 7.15, 17.26], [1.87, 3.04, 17.91], [-9.11, 8.06, 18.25], [2.9, 6.12, 18.58], [3.63, 4.04, 18.85], [-7.14, 9.07, 19.04], [-11.82, 6.99, 19.45], [0.02, 4.98, 19.51], [0.93, 2.97, 20.09], [-10.04, 7.81, 20.08], [1.74, 5.84, 20.6], [2.61, 3.98, 20.64], [-0.7, 12.59, 7.65], [0.14, 10.77, 7.84], [0.96, 8.8, 8.24], [-9.13, 6.65, 8.25], [1.86, 11.66, 8.77], [2.73, 9.62, 8.88], [3.52, 7.56, 9.28], [-6.36, 5.59, 9.46], [-1.04, 10.5, 9.74], [-0.01, 8.56, 10.07], [-10.1, 6.59, 10.39], [1.87, 9.46, 11.05], [2.74, 7.49, 11.23], [-7.22, 5.5, 11.56], [3.67, 10.45, 11.82], [-0.86, 8.47, 12.03], [-0.91, 13.41, 12.42], [-0.03, 11.35, 12.78], [0.92, 9.37, 13.0], [1.73, 7.31, 13.23], [-8.22, 5.34, 13.58], [2.71, 10.4, 13.81], [-6.34, 6.22, 14.5], [-0.9, 11.28, 14.73], [0.11, 9.31, 15.07], [0.92, 7.25, 15.3], [0.99, 12.27, 15.54], [1.85, 10.2, 15.89], [2.7, 8.14, 16.28], [-7.3, 6.16, 16.5], [-6.46, 4.12, 16.74], [-0.9, 9.12, 17.08], [-0.03, 7.15, 17.26], [0.97, 10.03, 17.91], [1.85, 8.06, 18.25], [-8.06, 6.12, 18.58], [2.73, 11.04, 18.85], [3.81, 9.07, 19.04], [-0.86, 6.99, 19.45], [-0.88, 11.98, 19.51], [0.03, 9.97, 20.09], [0.92, 7.81, 20.08], [-9.21, 5.84, 20.6], [1.71, 10.98, 20.64], [-5.28, 5.59, 7.65], [-4.44, 3.77, 7.84], [6.44, 8.8, 8.24], [-3.65, 6.65, 8.25], [-2.72, 4.66, 8.77], [-1.85, 2.63, 8.88], [9.0, 7.56, 9.28], [-0.88, 5.59, 9.46], [-5.62, 3.51, 9.74], [5.47, 8.56, 10.07], [-4.62, 6.59, 10.39], [-2.71, 2.46, 11.05], [8.22, 7.49, 11.23], [-1.74, 5.5, 11.56], [-0.91, 3.46, 11.82], [4.62, 8.47, 12.03], [-5.49, 6.41, 12.42], [-4.61, 4.35, 12.78], [-3.66, 2.37, 13.0], [7.21, 7.31, 13.23], [-2.74, 5.34, 13.58], [-1.88, 3.4, 13.81], [-0.86, 6.22, 14.5], [-5.48, 4.28, 14.73], [5.59, 9.31, 15.07], [6.4, 7.25, 15.3], [-3.6, 5.27, 15.54], [-2.73, 3.21, 15.89], [-1.88, 1.15, 16.28], [-1.82, 6.16, 16.5], [-0.99, 4.12, 16.74], [4.58, 9.12, 17.08], [5.45, 7.15, 17.26], [-3.61, 3.03, 17.9], [7.33, 8.05, 18.25], [-2.58, 6.12, 18.57], [-1.85, 4.04, 18.84], [-0.77, 2.07, 19.04], [4.61, 6.99, 19.45], [-5.46, 4.98, 19.5], [-4.55, 2.97, 20.08], [6.4, 7.81, 20.07], [-3.73, 5.84, 20.59], [-2.86, 3.98, 20.63], [-0.75, 3.03, 30.75], [-8.39, 9.15, 27.69], [-4.98, 3.93, 23.25], [-5.79, 10.99, 23.36], [4.28, 6.53, 30.75], [-3.36, 12.65, 27.69], [0.57, 4.03, 23.41], [9.15, 7.42, 22.58], [-4.17, 8.28, 30.75], [0.05, 7.4, 27.69], [-7.27, 7.39, 22.56], [3.69, 7.32, 22.56], [0.86, 11.78, 30.75], [-4.97, 3.9, 27.69], [-0.25, 10.97, 23.46], [-1.82, 7.4, 22.56]], "relaxed_positions_A": [[5.67, 5.59, 7.65], [-5.34, 10.77, 7.84], [-4.52, 8.8, 8.24], [7.3, 6.65, 8.25], [-3.62, 11.66, 8.77], [-2.75, 9.62, 8.88], [-1.95, 7.56, 9.28], [-1.78, 12.58, 9.46], [-6.52, 10.5, 9.74], [-5.48, 8.56, 10.07], [6.34, 6.59, 10.39], [-3.6, 9.46, 11.05], [-2.74, 7.49, 11.23], [-2.64, 12.5, 11.56], [-1.81, 10.45, 11.82], [-6.34, 8.47, 12.03], [5.47, 6.41, 12.42], [-5.51, 11.35, 12.78], [-4.56, 9.37, 13.0], [-3.75, 7.31, 13.23], [-3.64, 12.34, 13.58], [-2.77, 10.4, 13.81], [-1.76, 13.22, 14.5], [5.48, 4.28, 14.73], [-5.37, 9.31, 15.07], [-4.56, 7.25, 15.3], [7.36, 5.28, 15.53], [-3.63, 10.21, 15.9], [-2.78, 8.14, 16.28], [-2.72, 13.16, 16.49], [-1.91, 11.1, 16.74], [-6.39, 9.13, 17.06], [-5.52, 7.19, 17.25], [-4.51, 10.05, 17.95], [-3.65, 8.08, 18.22], [8.35, 6.12, 18.59], [-2.74, 11.05, 18.81], [-1.71, 9.08, 19.03], [-6.36, 7.0, 19.41], [5.43, 4.95, 19.69], [-5.48, 9.94, 20.1], [-4.6, 7.84, 20.05], [7.19, 5.88, 20.59], [-3.79, 11.0, 20.63], [0.2, 5.59, 7.65], [1.03, 3.77, 7.84], [1.86, 1.8, 8.24], [1.82, 6.65, 8.25], [2.76, 4.66, 8.77], [3.63, 2.63, 8.88], [-7.43, 7.56, 9.28], [4.6, 5.59, 9.46], [-0.14, 3.51, 9.74], [0.89, 1.56, 10.07], [0.86, 6.59, 10.39], [2.77, 2.46, 11.05], [-8.21, 7.49, 11.23], [3.73, 5.5, 11.56], [4.56, 3.46, 11.82], [0.04, 1.48, 12.03], [-0.01, 6.41, 12.42], [0.86, 4.35, 12.78], [1.82, 2.37, 13.0], [-9.23, 7.31, 13.23], [2.74, 5.34, 13.58], [3.6, 3.4, 13.81], [4.61, 6.22, 14.5], [0.0, 4.28, 14.73], [1.01, 2.31, 15.07], [-10.03, 7.25, 15.3], [1.88, 5.28, 15.53], [2.74, 3.21, 15.9], [-8.26, 8.14, 16.28], [3.65, 6.17, 16.49], [4.47, 4.11, 16.74], [-0.02, 2.13, 17.06], [-11.0, 7.19, 17.25], [1.86, 3.05, 17.95], [-9.13, 8.08, 18.22], [2.87, 6.12, 18.59], [3.63, 4.05, 18.81], [-7.19, 9.08, 19.03], [-11.84, 6.99, 19.42], [-0.05, 4.95, 19.69], [0.89, 2.94, 20.1], [-10.08, 7.84, 20.05], [1.71, 5.87, 20.59], [2.58, 4.0, 20.64], [-0.7, 12.59, 7.65], [0.14, 10.77, 7.84], [0.96, 8.8, 8.24], [-9.13, 6.65, 8.25], [1.86, 11.66, 8.77], [2.73, 9.62, 8.88], [3.52, 7.56, 9.28], [-6.36, 5.59, 9.46], [-1.04, 10.5, 9.74], [-0.01, 8.56, 10.07], [-10.1, 6.59, 10.39], [1.87, 9.46, 11.05], [2.74, 7.49, 11.23], [-7.22, 5.5, 11.56], [3.67, 10.45, 11.82], [-0.86, 8.47, 12.03], [-0.91, 13.41, 12.42], [-0.03, 11.35, 12.78], [0.92, 9.37, 13.0], [1.73, 7.31, 13.23], [-8.22, 5.34, 13.58], [2.71, 10.4, 13.81], [-6.34, 6.22, 14.5], [-0.9, 11.28, 14.73], [0.11, 9.31, 15.07], [0.92, 7.25, 15.3], [0.99, 12.28, 15.53], [1.85, 10.21, 15.9], [2.69, 8.14, 16.29], [-7.31, 6.17, 16.49], [-6.49, 4.11, 16.74], [-0.92, 9.13, 17.06], [-0.04, 7.19, 17.25], [0.96, 10.05, 17.95], [1.83, 8.08, 18.22], [-8.09, 6.12, 18.59], [2.74, 11.05, 18.8], [3.76, 9.08, 19.04], [-0.88, 6.99, 19.42], [-0.95, 11.94, 19.7], [-0.01, 9.94, 20.1], [0.88, 7.84, 20.06], [-9.24, 5.88, 20.59], [1.69, 10.99, 20.63], [-5.28, 5.59, 7.65], [-4.44, 3.77, 7.84], [6.44, 8.8, 8.24], [-3.65, 6.65, 8.25], [-2.72, 4.66, 8.77], [-1.85, 2.63, 8.88], [9.0, 7.56, 9.28], [-0.88, 5.59, 9.46], [-5.62, 3.51, 9.74], [5.47, 8.56, 10.07], [-4.62, 6.59, 10.39], [-2.71, 2.46, 11.05], [8.22, 7.49, 11.23], [-1.74, 5.5, 11.56], [-0.91, 3.46, 11.82], [4.62, 8.47, 12.03], [-5.49, 6.41, 12.42], [-4.61, 4.35, 12.78], [-3.66, 2.37, 13.0], [7.21, 7.31, 13.23], [-2.74, 5.34, 13.58], [-1.88, 3.4, 13.81], [-0.86, 6.22, 14.5], [-5.48, 4.28, 14.73], [5.59, 9.31, 15.07], [6.4, 7.25, 15.3], [-3.59, 5.28, 15.53], [-2.73, 3.21, 15.9], [-1.89, 1.14, 16.28], [-1.83, 6.17, 16.49], [-1.01, 4.11, 16.74], [4.56, 9.13, 17.06], [5.43, 7.19, 17.25], [-3.62, 3.05, 17.95], [7.31, 8.08, 18.22], [-2.61, 6.12, 18.58], [-1.84, 4.05, 18.8], [-0.82, 2.09, 19.03], [4.59, 6.99, 19.42], [-5.53, 4.95, 19.67], [-4.59, 2.95, 20.09], [6.36, 7.84, 20.05], [-3.77, 5.88, 20.59], [-2.9, 4.0, 20.63], [-0.79, 3.1, 30.8], [-8.43, 9.21, 27.74], [-5.07, 3.95, 23.33], [-5.88, 10.97, 23.47], [4.24, 6.59, 30.8], [-3.4, 12.71, 27.74], [0.4, 4.04, 23.51], [9.2, 7.36, 22.61], [-4.2, 8.34, 30.8], [0.02, 7.46, 27.74], [-7.23, 7.33, 22.61], [3.72, 7.26, 22.64], [0.82, 11.84, 30.8], [-5.01, 3.97, 27.74], [-0.33, 11.13, 23.56], [-1.81, 7.42, 22.62]], "largest_force_eV_per_A": 0.065}, "notes_on_the_results": {"warnings": ["The joined cell has rearranged, moving an atom of Cs in Cs by 4.8 Å, and another search could end elsewhere."]}, "run_times": ["structure search with the learned potential PET-MAD and D3 (192 atoms): 471 s on 16 vCPUs (AMD EPYC).", "r²SCAN+rVV10 relaxation of a slab in our DFT code, 6 runs (176 to 192 atoms): 243 to 1,108 s each on 16 vCPUs (Intel Xeon).", "r²SCAN+rVV10 single point of a slab in our DFT code, 6 runs (176 to 192 atoms): 86 to 596 s each on 60 vCPUs (AMD EPYC, Intel Xeon).", "r²SCAN+rVV10 relaxation of a slab in our DFT code (16 atoms): 65 s on 16 vCPUs (Intel Xeon).", "r²SCAN+rVV10 single point of a slab in our DFT code (16 atoms): 99 s on 16 vCPUs (Intel Xeon)."]}